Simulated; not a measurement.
{"formula": "Lu4Zr3O12", "space_group": "P-1", "property": "dielectric response", "method": {"name": "r²SCAN perturbation theory, at 0 K", "program": "dft", "known_error": "In our tests against measurements, in r²SCAN, electronic permittivities under 5, in transition metals' compounds, were typically 10% off (4 crystals), and static ones from 20 to 40 were 16% off (20, mostly measured at room temperature)."}, "notes": ["The indices and the reflectance, at normal incidence, hold well below the gap and above the vibrations, and the polarisability is by Clausius and Mossotti's relation. A single permittivity is a mean over directions, and the single index and the reflectance follow from the mean electronic permittivity. The principal indices are listed lowest first, and the birefringence is their spread.", "Tensors have x along a and y in the plane of a and b, and a Born tensor is that of the atom at its site's listed position, with a row for each direction of the field. An element's sites are numbered in the structure's order.", "The listed frequencies are harmonic, at Γ and transverse, with each degenerate set given once. Stability away from Γ wasn't calculated.", "The remaining notes are on the crystal's structure and ground state.", "The gap in r²SCAN is typically 20 to 30% too narrow, by our tests."], "structure": {"cell": {"a": 6.267, "b": 6.287, "c": 6.432, "alpha": 99.78, "beta": 98.94, "gamma": 99.42}, "sites": [["Lu", "2i", 0.307, 0.1355, 0.6108], ["Lu", "2i", 0.3892, 0.6984, 0.865], ["Zr", "1a", 0, 0, 0], ["Zr", "2i", 0.1498, 0.6048, 0.3257], ["O", "2i", 0.0335, 0.6767, 0.8922], ["O", "2i", 0.0814, 0.9207, 0.3111], ["O", "2i", 0.1736, 0.4278, 0.5738], ["O", "2i", 0.3162, 0.0706, 0.9404], ["O", "2i", 0.4153, 0.5804, 0.1783], ["O", "2i", 0.416, 0.8132, 0.5683]], "relaxed_in": "r²SCAN", "starting_structure": "a calculated one from the Materials Project"}, "values": {"static_permittivity": 20.3, "electronic_permittivity": 4.3, "ionic_permittivity": 16.0, "refractive_index": 2.07, "principal_refractive_indices": [2.044, 2.075, 2.098], "birefringence": 0.054, "reflectance_below_the_gap": 0.122, "electronic_polarisability_Å3_per_formula_unit": 30.2, "static_permittivity_tensor": [[18.6, 1.2, -0.6], [1.2, 20.4, -2.0], [-0.6, -2.0, 22.0]], "electronic_permittivity_tensor": [[4.3, 0.03, -0.08], [0.03, 4.36, -0.04], [-0.08, -0.04, 4.23]], "born_charges_e": [{"site": "Lu1", "mean": 3.72, "tensor": [[3.79, 0.04, -0.22], [-0.19, 3.93, 0.21], [-0.07, 0.18, 3.46]]}, {"site": "Lu2", "mean": 3.78, "tensor": [[3.74, -0.1, 0.28], [-0.11, 3.55, -0.08], [0.26, -0.1, 4.05]]}, {"site": "Zr1", "mean": 5.55, "tensor": [[5.66, -0.38, -0.45], [-0.43, 5.9, -0.79], [-0.94, -0.04, 5.08]]}, {"site": "Zr2", "mean": 5.08, "tensor": [[5.06, 0.54, -0.19], [0.77, 5.19, 0.22], [-0.11, -0.06, 4.99]]}, {"site": "O1", "mean": -2.64, "tensor": [[-2.26, -0.03, -0.12], [0.04, -3.31, -0.94], [-0.05, -1.09, -2.36]]}, {"site": "O2", "mean": -2.55, "tensor": [[-1.96, 0.37, -0.37], [0.37, -2.89, 0.35], [-0.27, 0.41, -2.81]]}, {"site": "O3", "mean": -2.53, "tensor": [[-2.49, 0.03, -0.02], [0.14, -2.75, 0.55], [0.13, 0.61, -2.36]]}, {"site": "O4", "mean": -2.57, "tensor": [[-3.2, -0.52, 0.1], [-0.49, -2.17, 0.1], [0.09, -0.01, -2.33]]}, {"site": "O5", "mean": -2.56, "tensor": [[-3.19, 0.1, 0.6], [0.02, -2.03, 0.1], [0.46, 0.04, -2.47]]}, {"site": "O6", "mean": -2.5, "tensor": [[-2.32, -0.25, 0.17], [-0.33, -2.47, -0.11], [0.03, 0.05, -2.71]]}], "infrared_active_frequencies_cm-1": [100, 106, 124, 138, 168, 178, 186, 198, 218, 259, 276, 288, 336, 342, 357, 366, 383, 385, 413, 426, 430, 505, 527, 540, 577, 588, 660], "permittivity_that_each_adds": [0.78, 1.48, 0.31, 0.63, 0.19, 0.45, 1.32, 0.44, 0.54, 2.36, 0.93, 0.09, 1.2, 1.25, 1.35, 0.5, 0.68, 0.37, 0.43, 0.02, 0.36, 0.05, 0.14, 0.02, 0.04, 0.06, 0.05], "other_optical_frequencies_cm-1": [100, 103, 117, 122, 151, 161, 173, 221, 249, 286, 293, 320, 329, 346, 383, 395, 412, 432, 451, 488, 495, 521, 540, 573, 633, 680, 724], "highest_polar_longitudinal_frequency_cm-1": 713}, "ground_state": {"method": "r²SCAN", "program": "dft", "energy_above_hull_meV_per_atom": 0, "magnetic_order": "none"}, "notes_on_the_results": {"notes": ["Of the 16.0 that the ions add to the mean permittivity, 2.36 comes from the vibration at 259 cm⁻¹ (kinetic energy 58% O and 32% Zr), 1.48 from that at 106 cm⁻¹ (65% Lu and 25% O) and 1.35 from that at 357 cm⁻¹ (83% O and 16% Zr). The lowest vibration that adds 0.1 or more is at 100 cm⁻¹ (57% Lu, 21% Zr and 21% O), and adds 0.78. The polar vibrations' mean frequency, weighted by what each adds and taken over inverse squares, is 190 cm⁻¹.", "The lowest optical vibration's kinetic energy is 57% Lu, 21% Zr and 21% O, and the highest one's 99% O.", "The structure's symmetry forbids piezoelectricity."]}, "run_times": {"this_property": ["r²SCAN DFPT Γ-point phonons, permittivity and Born charges with their ground state (19 atoms, 48 k-points, further k-points of its own for the field's response): 73 s on 16 vCPUs (AMD EPYC)."]}}